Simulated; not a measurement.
{"subject": "Segregation of C as an interstitial to the coincidence interface of C54 TiSi2(001) with two sheets of graphene", "series": ["Guests as interstitials at the coincidence interface of C54 TiSi2(001) with two sheets of graphene, in which the guest changes", "C as an interstitial at the interfaces of TiSi2 (C54), in which the other material or the faces that meet changes"], "method": "Plane-wave PAW r²SCAN+rVV10, at a cutoff of 390 eV, with no spin–orbit coupling, zero-point energy or entropy. The periodic cell has 111 sites and one guest for every 0.59 nm² of the interface, 8.2 Å from its images. Its size is fixed, and its second interface, whose atoms are held, is 16.0 Å away across the TiSi2. The learned potential PET-MAD proposed forms at the interface from 66 starts. r²SCAN+rVV10 relaxed 6 of those forms, mostly the likeliest to be lowest. The perfect crystal, in a cell of 96 sites, was searched likewise. The potential also started the guest on the host's sites, with that atom pushed into a hole or onto the face, and in further holes. Forms that DFT found lower from those are included. Throughout, the perfect crystal included, the guest is an added atom. It may prefer another sort of site, which isn't compared here. A guest beside a vacancy wasn't tried, and a large one may lie lower there. Nor was it tried on the sites of the C or inside that, where it may lie lower. Relaxations ran to 0.015 eV/Å, looser than the program's default, on 6 k-points with a Gaussian smearing of 0.25 eV. Each energy is a single point on 41 k-points, at a smearing of 0.15 eV, with a search for lower electronic states, extrapolated to no smearing. In those the program solves a few k-points and interpolates to the rest, which isn't its default, and the search's trials take a coarser mesh. The other cells' meshes are about as dense. The other methods are such single points on r²SCAN+rVV10's lowest structures, scaled to their own volume of TiSi2: rev-vdW-DF2 (390 eV, lengths × 1.0059) and RPBE+D4 (390 eV, lengths × 0.9936). Neighbours are an element's atoms up to 1.25 times as far as its nearest. A segregation energy is a form's energy less that of the guest's lowest form in the perfect crystal, so a negative one means that the interface binds it. Whether the guest would dissolve or precipitate isn't tested.", "known_errors": "In our tests on 6 cases at interfaces, twice the area moved the lowest segregation energy by 0.04 eV on average (8% of the mean size, and at most 0.11 eV), and the change in the work of separation by 0.07 eV on average (8% of the mean size, and at most 0.18 eV). Harder searches on other potentials found a form over 0.05 eV lower, in the bulk or at the interface, in none of 20 random cases, and on the faces in 4 of 20. None of those tests had a compound wire or SiO2. An added guest in a conducting compound has many forms. ", "lab_check": "Too few measurements could be compared to pass or fail our segregation energies at interfaces. Against the only one, a loosely measured enthalpy at Al's interface with Al₂O₃, r²SCAN bound the guest too weakly, by 57% of the measured size.", "clean_interface": {"method": "r²SCAN+rVV10", "surface_cells_of_wire_and_partner": [1, 4], "angle_between_their_shortest_lattice_vectors_deg": 0.1, "wire_strain_percent": 0, "partner_principal_strains_percent": [-2.8, -3.4], "wire_thickness_A": 16.0, "partner_thickness_A": 6.6, "wire_atoms_in_a_full_layer": 9, "wire_atoms_added_at_the_interface": 0, "wires_outer_layers": [{"atoms": 1, "spacing_from_the_partners_first_layer_A": 2.15}, {"atoms": 8, "spacing_from_the_partners_first_layer_A": 3.26}], "pairs_across_the_interface": {"Si-C": {"shortest_A": 3.19}, "Ti-C": {"shortest_A": 2.44, "within_2.83_A": {"pairs_per_nm2": 10.2, "mean_A": 2.48}}}, "parted_face": "The faces keep the interface's own arrangement or number of atoms, so they aren't both perfect.", "work_of_adhesion_against_a_perfect_face_J_m2": 0.44, "work_of_parting_one_layer_within_the_wire_J_m2": 3.76, "found_by": "learned potentials' searches over translations and the number of the wire's formula units, with the lowest forms relaxed in r²SCAN+rVV10. The orientation and termination were chosen, and the interface was kept sharp.", "antisites": "The clean interface already has Si on a site of the crystal's Ti (2.0 Å from the plane). Sites here are named by their atoms in the clean cell. So a guest or vacancy in such an atom's place is really on the other sublattice, and its binding includes that antisite's removal, while the other element in its place restores the crystal's order."}, "in_the_perfect_crystal": [{"form": "interstitial", "r²SCAN+rVV10": {"nearest_site_of_the_clean_cell_A": 1.63, "guest_to_neighbours_A": {"Si": [1.91, 1.91, 2.01, 2.01], "Ti": [2.5, 2.5, 2.57, 2.57]}, "guest_Voronoi_volume_A3": 8.8, "largest_move_of_the_host_A": 0.31, "guest_Bader_charge_e": -2.71, "guest_Hirshfeld_moment_muB": 0.0}, "rev-vdW-DF2": {"guest_Hirshfeld_moment_muB": 0.0}, "RPBE+D4": {"guest_Hirshfeld_moment_muB": 0.0}}, {"form": "interstitial", "r²SCAN+rVV10": {"nearest_site_of_the_clean_cell_A": 1.44, "guest_to_neighbours_A": {"Si": [1.77, 1.78], "Ti": [1.89, 2.27, 2.27]}, "guest_Voronoi_volume_A3": 9.2, "largest_move_of_the_host_A": 0.36, "guest_Bader_charge_e": -2.46, "guest_Hirshfeld_moment_muB": 0.0, "above_the_lowest_eV": 0.53}}], "at_the_interface": [{"form": "interstitial, 1.4 Å from the plane", "such_places_per_nm2": 1.7, "r²SCAN+rVV10": {"nearest_site_of_the_clean_cell_A": 1.1, "guest_to_neighbours_A": {"Si": [1.8, 1.8], "Ti": [2.12, 2.26, 2.3]}, "guest_Voronoi_volume_A3": 11.0, "largest_move_of_the_host_A": 0.75, "guest_Bader_charge_e": -2.53, "guest_Hirshfeld_moment_muB": 0.0, "segregation_energy_eV": -1.57}, "rev-vdW-DF2": {"guest_Hirshfeld_moment_muB": 0.0}, "RPBE+D4": {"guest_Hirshfeld_moment_muB": 0.0}}, {"form": "interstitial, 1.5 Å from the plane", "such_places_per_nm2": 1.7, "r²SCAN+rVV10": {"nearest_site_of_the_clean_cell_A": 1.59, "guest_to_neighbours_A": {"Si": [1.75, 1.78], "Ti": [2.1, 2.22]}, "guest_Voronoi_volume_A3": 12.4, "largest_move_of_the_host_A": 0.5, "guest_Bader_charge_e": -2.45, "guest_Hirshfeld_moment_muB": 0.0, "segregation_energy_eV": -1.12}}, {"form": "interstitial, 2.1 Å from the plane", "such_places_per_nm2": 1.7, "r²SCAN+rVV10": {"nearest_site_of_the_clean_cell_A": 1.2, "guest_to_neighbours_A": {"Si": [1.89, 1.91, 1.99], "Ti": [2.04, 2.38]}, "guest_Voronoi_volume_A3": 10.5, "largest_move_of_the_host_A": 0.71, "guest_Bader_charge_e": -2.55, "guest_Hirshfeld_moment_muB": 0.0, "segregation_energy_eV": -0.94}}, {"form": "interstitial, 0.7 Å from the plane", "such_places_per_nm2": 1.7, "r²SCAN+rVV10": {"nearest_site_of_the_clean_cell_A": 1.67, "guest_to_neighbours_A": {"C": [1.57], "Si": [1.85, 1.86], "Ti": [2.12]}, "guest_Voronoi_volume_A3": 9.7, "largest_move_of_the_host_A": 0.89, "guest_Bader_charge_e": -1.86, "guest_Hirshfeld_moment_muB": 0.0, "segregation_energy_eV": -0.75}}, {"form": "interstitial, 2.0 Å from the plane", "such_places_per_nm2": 1.7, "r²SCAN+rVV10": {"nearest_site_of_the_clean_cell_A": 0.99, "guest_to_neighbours_A": {"Si": [1.97, 2.03], "Ti": [1.99, 2.38, 2.39, 2.44]}, "guest_Voronoi_volume_A3": 10.9, "largest_move_of_the_host_A": 0.99, "guest_Bader_charge_e": -2.1, "guest_Hirshfeld_moment_muB": 0.0, "segregation_energy_eV": -0.73}}, {"form": "interstitial, 3.0 Å from the plane", "such_places_per_nm2": 1.7, "r²SCAN+rVV10": {"nearest_site_of_the_clean_cell_A": 1.03, "guest_to_neighbours_A": {"Si": [1.82, 1.83, 1.84], "Ti": [2.29, 2.47]}, "guest_Voronoi_volume_A3": 10.4, "largest_move_of_the_host_A": 0.88, "guest_Bader_charge_e": -2.69, "guest_Hirshfeld_moment_muB": 0.0, "segregation_energy_eV": -0.5}}], "lowest_form": {"segregation_energy_eV": {"r²SCAN+rVV10": -1.57, "rev-vdW-DF2": -1.42, "RPBE+D4": -1.44}, "agreement": "The methods agree on the sign. In r²SCAN+rVV10, rev-vdW-DF2 and RPBE+D4 the interface binds the guest. They span 0.15 eV, or 10% of the largest."}, "cohesion": {"method": "The cell is parted between its two materials by 13 Å of vacuum, with a dipole correction, and relaxed. The change in the work of separation is the guest's energy on the faces less that in its lowest form at the interface (Rice and Wang's measure), so a positive one strengthens it and a negative one embrittles it. This is ideal brittle parting, with no plasticity, and it matters only as far as the guest gathers there. r²SCAN+rVV10 relaxed 9 of the potential's forms on the faces. The two materials stay joined at the cell's second interface.", "lab_check": "This sort missed its lab check, of the sign of a guest's effect on adhesion. With the guest in the lowest form that counted on either face, r²SCAN (in some cases r²SCAN+rVV10) had the right sign in 12 of 13 cases where it lowers a measured adhesion, and in 6 of 11 where it raises one (3 of 11 before we found values on oxides' faces unsound, and stopped counting them). With the guest kept on the wire's face those were 9 of 13 and 9 of 11. Most of the measurements are loose, and a bare face can be far more reactive than a real one.", "doubts": ["Some of these results are doubtful; see the notes after them."], "with_the_guest_on_the_face_of_the_wire": {"form": "added, in the outermost plane of the face of TiSi2, near a site of Si, whose atom it has pushed out", "r²SCAN+rVV10": {"site_without_the_guest": {"neighbours": "3 Si at a mean 2.78 Å and 4 Ti at a mean 2.63 Å"}, "guest_to_the_pushed_atom_A": 3.49, "guest_off_that_site_A": 1.08, "guest_to_neighbours_A": {"Si": [1.81], "Ti": [2.01, 2.23, 2.23, 2.34]}, "largest_move_of_the_host_but_for_the_pushed_atom_A": 2.5, "guest_Bader_charge_e": -2.24, "guest_Hirshfeld_moment_muB": 0.0, "change_in_work_function_eV": 0.05, "segregation_energy_eV": -2.38}, "rev-vdW-DF2": {"guest_Hirshfeld_moment_muB": 0.0}, "RPBE+D4": {"guest_Hirshfeld_moment_muB": 0.0}, "change_in_work_of_separation_eV_per_guest": {"r²SCAN+rVV10": -0.81, "rev-vdW-DF2": -0.79, "RPBE+D4": -0.72}, "at_this_coverage": {"r²SCAN+rVV10": {"J_m2": -0.22, "percent_of_the_clean_work": -39.4}}, "agreement": "The methods agree on the sign. In r²SCAN+rVV10, rev-vdW-DF2 and RPBE+D4 it lowers the work of separation of the interface. They span 0.09 eV, or 11% of the largest."}, "with_the_guest_on_the_face_of_the_other_material": {"form": "added, 1.9 Å beyond the outermost plane of the face of C", "r²SCAN+rVV10": {"guest_to_neighbours_A": {"C": [1.5, 1.5]}, "largest_move_of_the_host_A": 0.71, "guest_Bader_charge_e": -0.04, "guest_Hirshfeld_moment_muB": 0.41, "change_in_work_function_eV": 1.94, "segregation_energy_eV": 4.49}, "rev-vdW-DF2": {"guest_Hirshfeld_moment_muB": 0.31}, "RPBE+D4": {"guest_Hirshfeld_moment_muB": 0.32}, "change_in_work_of_separation_eV_per_guest": {"r²SCAN+rVV10": 6.06, "rev-vdW-DF2": 5.79, "RPBE+D4": 5.69}, "at_this_coverage": {"r²SCAN+rVV10": {"J_m2": 1.65, "percent_of_the_clean_work": 295.0}}, "agreement": "The methods agree on the sign. In r²SCAN+rVV10, rev-vdW-DF2 and RPBE+D4 it raises the work of this parting, which isn't the easiest. They span 0.37 eV, or 6% of the largest."}, "notes_on_the_results": {"doubts": ["A form that counts on the faces moves three or more of the host's atoms by over 0.6 Å in this narrow cell, so its energy may depend on the coverage. ", "In r²SCAN+rVV10, on the faces, the final single point has forces of up to 0.43 eV/Å, so the form may lie somewhat lower.", "So its faces are metastable, and the value of a guest that disturbs them is unsure by up to about 0.4 eV."]}}, "structure": {"about": "The lowest form at the interface, relaxed in r²SCAN+rVV10, in Å, from the guest outwards. The interface is normal to z.", "cell": [[7.103, 4.125, 0.0], [-7.145, 4.125, 0.0], [0.772, -0.391, 22.646]], "atoms": "C 0.00 0.00 0.00; Si -0.59 -1.67 -0.28; Si 0.02 1.79 -0.17; Ti 2.11 0.02 -0.22; Ti -2.23 0.22 -0.25; Ti -0.04 0.06 -2.30; C -0.39 0.36 3.06; C 0.80 -0.33 3.01; C 1.98 0.35 2.82; C -1.58 -0.33 3.06; C -0.41 1.73 3.00; Si 2.35 -1.37 -2.31; Si 0.11 -2.54 -2.51; Si 2.27 1.40 -2.37; Si -2.36 -1.20 -2.44; C 0.81 -1.70 3.10; Si 2.54 -2.59 -0.10; Si -0.11 2.71 -2.45; Si -2.42 1.52 -2.39; C 1.97 1.73 2.74; C 0.78 2.43 2.85; C -1.57 -1.70 3.06; C -0.38 -2.39 3.11; Si 0.06 -3.95 -0.57; Si -3.37 -2.09 -0.50; C -2.76 0.37 2.99; C -1.59 2.42 3.05; C 3.17 -0.33 2.89; C 1.99 -2.38 3.04; C -2.78 1.74 3.05; C -2.75 -2.39 2.91; Si 1.20 -0.58 -4.50; C 3.18 -1.70 3.02; Si -1.25 0.76 -4.50; C -0.38 -3.76 3.05; Si 4.70 -1.37 -0.29; C -3.95 -0.33 2.88; Ti -1.22 -1.98 -4.53; C -3.94 -1.70 2.81; Ti 1.15 2.15 -4.52; Ti 4.71 0.12 -2.29; C 4.36 0.36 2.92; Ti -4.78 0.05 -2.29; Ti -5.18 -0.85 0.82; Si 3.49 0.76 -4.46; Si -3.59 -0.57 -4.50; Si -1.23 3.57 -4.50; C -5.15 0.37 2.94; Ti -3.62 2.15 -4.50; C 5.54 -0.32 3.02; C -0.43 0.38 6.31; C 0.75 1.07 6.28; C -0.42 -0.99 6.33; C 1.94 0.38 6.25; C 0.77 -1.68 6.32; C -1.62 1.07 6.30; C 1.95 -0.99 6.27; C -1.61 -1.68 6.30; Si 1.11 0.74 -6.63; C 0.74 2.44 6.27; Si -1.18 -0.57 -6.64; C -2.81 0.38 6.25; C -2.80 -0.99 6.24; C -1.63 2.44 6.30; C -6.33 -0.32 2.94; Ti 1.16 -1.98 -6.64; C 3.13 1.07 6.22; C 0.77 -3.06 6.30; C -0.44 3.13 6.30; Ti -1.23 2.15 -6.63; C -1.60 -3.06 6.30; C 3.14 -1.68 6.25; C -0.41 -3.74 6.32; C -4.00 1.07 6.24; Si -5.97 0.72 -4.54; Si 3.56 -0.58 -6.62; Si -1.24 -3.37 -6.64; C -3.98 -1.68 6.21; Si -3.62 0.76 -6.63; C 4.32 0.38 6.26; C 4.33 -0.99 6.27; Ti -3.59 -1.98 -6.62; C -5.18 0.38 6.24; C -5.17 -0.99 6.23; Si -0.07 -1.30 -8.76; Si 0.00 1.47 -8.75; Si -5.93 -0.59 -6.65; Ti 2.34 0.09 -8.75; Ti -2.41 0.09 -8.76; Si -2.36 -2.65 -8.75; Si -2.46 2.83 -8.75; Si -0.58 0.43 9.67; Ti -0.44 -2.36 9.61; Si 2.06 -1.03 9.66; Ti 1.91 1.77 9.62; Si -4.76 1.47 -8.75; Si -4.81 -1.30 -8.75; Si -2.71 -1.02 9.65; Si -0.34 3.10 9.66; Ti -2.83 1.77 9.62; Si 4.18 0.44 9.66; Ti -0.03 0.09 -10.92; Si -5.31 0.43 9.66; Si 2.33 -1.31 -10.87; Si 0.00 -2.64 -10.88; Si 2.35 1.48 -10.87; Si -2.42 -1.30 -10.88; Si -0.07 2.82 -10.87; Si -2.40 1.49 -10.87; Ti -7.16 0.09 -8.76; Ti 4.72 0.09 -10.92; Ti -4.78 0.09 -10.91"}, "run_times": ["r²SCAN+rVV10 stresses of the perfect crystal, for its lattice, in the DFT code (6 atoms): 131 s on 16 vCPUs (AMD EPYC).", "relaxations with the learned potential PET-MAD, which propose the guest's sites, 4 runs (96 to 111 atoms): 110 to 827 s each on 16 vCPUs (AMD EPYC, Intel Xeon).", "r²SCAN+rVV10 relaxation, 37 runs (96 to 112 atoms): 55 to 1,144 s each on 8 vCPUs (AMD EPYC, AMD EPYC 9755, Intel Xeon).", "r²SCAN+rVV10 single point, with a search for lower electronic states, in the DFT code, 14 runs (96 to 112 atoms): 425 to 3,058 s each on 8 vCPUs (AMD EPYC, Intel Xeon).", "rev-vdW-DF2 stresses of the perfect crystal, for its lattice, in the DFT code (6 atoms): 64 s on 16 vCPUs (AMD EPYC).", "rev-vdW-DF2 single point, with a search for lower electronic states, in the DFT code, 7 runs (96 to 112 atoms): 194 to 561 s each on 8 vCPUs (AMD EPYC, Intel Xeon).", "RPBE+D4 stresses of the perfect crystal, for its lattice, in the DFT code (6 atoms): 67 s on 16 vCPUs (AMD EPYC).", "RPBE+D4 single point, with a search for lower electronic states, in the DFT code, 7 runs (96 to 112 atoms): 281 to 626 s each on 8 vCPUs (AMD EPYC, AMD EPYC 9755, Intel Xeon).", "rev-vdW-DF2 single point, with a search for lower electronic states, in the DFT code (112 atoms): 263 s on 16 vCPUs (Intel Xeon).", "RPBE+D4 single point, with a search for lower electronic states, in the DFT code (112 atoms): 392 s on 16 vCPUs (Intel Xeon)."]}